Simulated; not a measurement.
{"formula": "CuCoP2O7", "space_group": "P1", "property": "spontaneous polarisation and its reversal", "method": {"name": "r²SCAN+U (U = 2.3 eV on Co), with a search for a non-polar structure from which the Berry phase could be followed, at 0 K", "program": "The DFT code, with our own scripts for that search", "known_error": "The error of these figures isn't known, since our tests against measurement counted no such run."}, "notes": ["Those differ slightly, which adds to the error of any difference between the runs, and can by itself fail a check.", "Of four far references that were found, DFT was given only the one that a learned potential, PET-OMat, chose after relaxing each itself. No value here is the potential's.", "References were sought only in the cell of the crystal's magnetic order. An antipolar order that needs a larger cell wasn't tried, and could lie far lower, even below the crystal.", "The search can miss a real ferroelectric, as in our tests it did NaNO₂, which reverses by turning its groups.", "The remaining notes are on the crystal's structure and ground state.", "r²SCAN binds monovalent Cu in oxides too weakly against divalent Cu and the metal, by about 0.1 eV for each Cu atom in our test against measurement. So it makes Cu₂O unstable against CuO and Cu, though the real one is stable.", "r²SCAN+U can choose the wrong magnetic order, or give one to a crystal that really has none.", "With a U, an order of the d orbitals can distort a crystal far more than it really does."], "caution": "Some of these results are doubtful; see the notes after them.", "values": {"spontaneous_polarisation_μC_per_cm2": null, "switching_barrier_upper_bound_meV_per_atom": null, "polar_well_depth_upper_bound_meV_per_atom": null, "ideal_switching_field_upper_bound_MV_per_cm": null}, "structure": {"cell": {"a": 4.555, "b": 5.231, "c": 5.411, "alpha": 101.29, "beta": 100.87, "gamma": 101.12}, "sites": [["Cu", "1a", 0, 0, 0], ["Co", "1a", 0.9897, 0.6456, 0.4066], ["P", "1a", 0.4231, 0.5123, 0.895], ["P", "1a", 0.6038, 0.1, 0.4763], ["O", "1a", 0.2399, 0.6717, 0.7521], ["O", "1a", 0.243, 0.3541, 0.0467], ["O", "1a", 0.2905, 0.9322, 0.3093], ["O", "1a", 0.5323, 0.3089, 0.6952], ["O", "1a", 0.7277, 0.6955, 0.0681], ["O", "1a", 0.7874, 0.932, 0.6183], ["O", "1a", 0.7883, 0.2535, 0.3249]], "relaxed_in": "r²SCAN+U (U = 2.3 eV on Co)", "starting_structure": "a calculated one from the Materials Project"}, "ground_state": {"method": "r²SCAN+U", "program": "dft", "energy_above_hull_meV_per_atom": 25, "magnetic_order": "antiferromagnetic"}, "notes_on_the_results": {"notes": ["This run failed a check, so its figures are only in these notes, as calculated, and aren't given as values. The non-polar structure that was found is so distant that, without a firm path to it, it says little of the polar well.", "No polarisation or barrier is given. The reference is a non-polar structure halfway to the reversed crystal, but its moments aren't the crystal's. Each atom is taken straight to a nearby place of its kind in the reversed copy, so routes on which a group turns far, and most on which layers slide, aren't tried.", "Relaxed with its symmetry held, the reference has space group P-1, and came out 115 meV per atom above the crystal.", "With its own axes and origin, it has a = 4.702 Å, b = 4.915 Å, c = 6.229 Å, alpha = 84.69°, beta = 87.02° and gamma = 64.21°, with Cu at 1a (0, 0, 0), Co at 1b (0, 0, 0.5), P at 2i (0.3447, 0.4034, 0.7155), O at 1h (0.5, 0.5, 0.5), O at 2i (0.0833, 0.713, 0.7739), O at 2i (0.2038, 0.2018, 0.6514) and O at 2i (0.3986, 0.7475, 0.1242).", "The search found only far references, which take a large shear, or a shift of over 1.2 Å for some atom or 0.56 Å as a root mean square. A real crystal may well not switch by so long a route.", "With a U this crystal's electrons have several states, which weren't searched again in the reference. That could therefore lie lower, so its energy, the well's depth and the field aren't given as values. Where a reference slides back into the crystal, it is relaxed again from a symmetric filling of the orbitals, which can leave it tens of meV per atom too high.", "The remaining notes are on the crystal's structure and ground state.", "The crystal's relaxation began in space group C2 with 11 atoms in the primitive cell, and didn't keep that symmetry.", "The crystal lies 25 meV per atom above another structure of this formula, one built by analogy with a form of ZnCoP₂O₇, in space group P2_1/c.", "The crystal has moments on Cu, which has no U, and in our tests on such compounds the gap in r²SCAN+U was typically a third of HSE06's."]}, "run_times": {"this_property": ["The learned potential PET-OMat, screening of polarisation-switching paths (22 atoms, 4 paths): 22 s on 4 vCPUs (Intel Xeon).", "r²SCAN+U relaxation, with its SCF unconverged (22 atoms, 48 k-points, spin-polarised): 63 s on 16 vCPUs (AMD EPYC).", "r²SCAN+U relaxation (22 atoms, 48 k-points, spin-polarised, 28 steps): 23 min on 16 vCPUs (AMD EPYC).", "r²SCAN+U relaxation (22 atoms, 40 k-points, spin-polarised, 2 steps): 18 s on 16 vCPUs (AMD EPYC).", "r²SCAN+U single point (22 atoms, 160 k-points, spin-polarised): 35 s on 16 vCPUs (AMD EPYC).", "r²SCAN+U single point with band energies, 2 runs (22 atoms, 160 k-points, spin-polarised): 38 s (bands at 53 k-points) and 50 s (bands at 156 k-points) on 16 vCPUs (AMD EPYC).", "Together these used 7.0 vCPU-hours."]}}